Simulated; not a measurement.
{"formula": "Y3Rh2Cu", "space_group": "P-3m1", "property": "plasma frequency and Fermi velocity", "method": {"name": "r²SCAN", "program": "The DFT code and BoltzTraP2 26.3.1", "known_error": "In our tests on 28 metals, its plasma frequencies missed the measured ones by 13% in the median and were mostly too high, most of all in the magnets Fe and FeSn, at 1.7 and 2.6 times the measured."}, "notes": ["BoltzTraP2 interpolated the bands from 1791 irreducible k-points. The sums over the Fermi surface are at 300 K, without spin–orbit coupling. The plasma frequency is Drude's, unscreened. All electrons are taken to have one mean free path λ, which isn't calculated. Correlations that make electrons heavier are left out."], "values": {"plasma_frequency_eV": 4.31, "rms_fermi_velocity_1e5_m_per_s": 5.56, "resistivity_times_mean_free_path_1e-16_ohm_m2": 15.6, "lowest_plasma_frequency_eV": 4.23, "highest_plasma_frequency_eV": 4.35, "resistivity_times_mean_free_path_along_best_axis_1e-16_ohm_m2": 15.3, "resistivity_times_mean_free_path_along_worst_axis_1e-16_ohm_m2": 16.2}, "structure": {"cell": {"a": 4.847, "c": 11.913}, "sites": [["Y", "2c", 0, 0, 0.2476], ["Y", "2d", "1/3", "2/3", 0.0817], ["Y", "2d", "1/3", "2/3", 0.5835], ["Rh", "1a", 0, 0, 0], ["Rh", "1b", 0, 0, 0.5], ["Rh", "2d", "1/3", "2/3", 0.833], ["Cu", "2d", "1/3", "2/3", 0.3313]], "relaxed_in": "r²SCAN", "starting_structure": "a calculated one from the Alexandria database"}, "ground_state": {"method": "r²SCAN", "program": "dft", "energy_above_hull_meV_per_atom": 17, "magnetic_order": "none"}, "notes_on_the_results": {"notes": ["The plasma frequency is 4.35 eV in the ab plane and 4.23 along c, with a root mean square of 4.31. On their own k-mesh, these sums have 0.47 states per eV and atom at the Fermi level.", "The resistivity times λ is 15.3 × 10⁻¹⁶ Ω m² in the ab plane and 16.2 along c, with a harmonic mean of 15.6."]}, "run_times": {"this_property": ["r²SCAN single point with band energies, 10 runs (12 atoms, 243 k-points): from 11 s (bands at 50 k-points) to 38 s (bands at 895 k-points) on 16 vCPUs (AMD EPYC), summing to 3.7 min.", "BoltzTraP2, band interpolation and Boltzmann transport, 5 runs (12 atoms): from 4 s (5 bands, 50 irreducible k-points) to 24 s (6 bands, 1,791 irreducible k-points) on 4 vCPUs (AMD EPYC), summing to 43 s.", "Together these used 62 vCPU-minutes."]}}